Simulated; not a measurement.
{"formula": "Hf2ZrAlN", "space_group": "Cmcm", "property": "orbital make-up of the electronic states", "method": {"name": "r²SCAN, with Löwdin's projections of the states", "program": "our DFT code", "known_error": "In our tests on 61 crystals, our DFT code and VASP agreed within 0.05 eV on a centre and 1 point on a share nine times in ten, but another choice of orbitals often changes a share by 10 to 60% of itself, and typically moves a centre by 0.1 eV, or by 0.3 for an early metal's d and 0.7 for a metal's p."}, "notes": ["Our DFT code projects the states on free atoms' orbitals, made orthogonal by Löwdin's method, and our own script averages over energy, so counts and shares are approximate.", "A shell's centre is the mean energy of the middle 80% of its filled states, over all its element's atoms, and its marks are the means around their 10% and 90% points. Its count includes its share of the bonds, so a formally empty shell has one too.", "What a shell has below the lowest energy that is counted, as in the 2s bands of N, O and F, is left out, so its count can be short.", "Energies are from the Fermi level, and states are counted down to −12 eV. A shell may have gaps between its marks, so its centre is a mean and needn't be a level. Weight in a distant band can pull a mark far out, and the centre too.", "Densities of states are of both spins, and are converged to about 5%, except beside narrow peaks and in dips. Those at the Fermi level are averaged over about 0.1 eV, so beside a steep edge they take in its tail.", "The rest of the states lies in shells that aren't named, such as most elements' outer s, or in no orbital, as between the atoms. Most metals' empty p shells aren't projected on, so their neighbours' counts and shares take in part of that weight.", "These states are calculated without spin–orbit coupling, which would split Hf 5d."], "values": {"filled_shells": {"Hf 5d": {"electrons_per_atom": 2.9, "centre_eV": -2.22, "lower_mark_eV": -5.6, "upper_mark_eV": -0.3}, "Zr 4d": {"electrons_per_atom": 2.9, "centre_eV": -2.1, "lower_mark_eV": -5.5, "upper_mark_eV": -0.4}, "Al 3p": {"electrons_per_atom": 2.4, "centre_eV": -2.29, "lower_mark_eV": -5.0, "upper_mark_eV": -0.8}, "N 2p": {"electrons_per_atom": 4.1, "centre_eV": -5.14, "lower_mark_eV": -6.3, "upper_mark_eV": -3.5}}, "states_at_the_fermi_level_per_eV_per_atom": 0.47, "mean_states_per_eV_per_atom_in_ranges_from_the_fermi_level": {"−1.5 to 0 eV": 0.63, "−0.3 to 0 eV": 0.56, "0 to 0.3 eV": 0.39, "0 to 1.5 eV": 0.44}, "shares_at_the_fermi_level_percent": {"Hf 5d": 56, "Zr 4d": 29, "Al 3p": 7, "N 2p": 2, "the rest": 6}, "states_at_the_fermi_level_per_eV_per_atom_of_its_element": {"Hf 5d": 0.66, "Zr 4d": 0.69, "Al 3p": 0.15, "N 2p": 0.048}}, "structure": {"cell": {"a": 3.324, "b": 11.343, "c": 8.96}, "sites": [["Hf", "8f", 0, 0.3716, 0.0405], ["Zr", "4c", 0, 0.0437, 0.25], ["Al", "4c", 0, 0.7491, 0.25], ["N", "4a", 0, 0, 0]], "relaxed_in": "r²SCAN", "starting_structure": "a calculated one, made by putting other elements into a structure from the Materials Project or the Crystallography Open Database and relaxing it with the learned potential PET-OMat"}, "ground_state": {"method": "r²SCAN", "program": "our DFT code", "energy_above_hull_meV_per_atom": 1, "magnetic_order": "none"}, "notes_on_the_results": {"notes": ["Within 1.5 eV of the Fermi level the density of states, per eV and atom and averaged over about 0.1 eV, is highest (0.76) at the lower end of that range. Within 1.5 eV of the Fermi level it is lowest (0.36) at +0.30 eV."]}, "run_times": {"this_property": ["Our DFT code, r²SCAN single point with density of states (10 atoms, 484 k-points, 3,528-point k-mesh for the density of states): 55 s on 16 vCPUs (AMD EPYC)."]}}